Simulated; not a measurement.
{"material": "amorphous Zn₄₃In₃₀Ga₂₇ oxide", "nominal_atomic_percent": {"Ga": 11.82, "In": 13.13, "O": 56.24, "Zn": 18.82}, "how_its_cells_were_made": "The learned potential PET-MAD-S 1.6 cooled 6 melts of about 101 atoms (starting temperature 3200 to 3600 K) at 70 to 210 K/ps, with its pressure corrected to DFT's, to 45% of their starting temperature, and then to 300 K in a few ps. VASP, in r²SCAN+rVV10 without spin, then relaxed each glass's atoms and volume at 0 K. Springs kept the hot anions from pairing. So fast a quench leaves more disorder than a real glass has, and the composition may really crystallise or unmix.", "cell": "Number 1 of 6. One cell's values scatter about the glass's.", "atoms_in_the_cell": {"Ga": 12, "In": 14, "O": 58, "Zn": 19}, "structure": {"method": "A learned potential's quench, last relaxed in r²SCAN+rVV10 by our DFT code.", "cubic_cell_side_angstrom": 10.842, "positions_angstrom": {"Ga": [[3.78, 3.47, 10.58], [4.14, 0.6, 9.89], [0.58, 8.86, 7.14], [1.02, 3.2, 5.96], [9.85, 9.35, 9.91], [2.28, 4.88, 3.46], [2.36, 0.62, 7.48], [6.2, 9.71, 0.73], [3.01, 9.19, 4.97], [4.02, 0.9, 2.13], [10.2, 5.16, 3.29], [7.27, 1.9, 6.28]], "In": [[4.33, 3.38, 7.36], [1.89, 5.74, 8.25], [8.3, 7.44, 2.02], [0.7, 7.93, 2.57], [4.77, 6.81, 7.75], [7.37, 1.05, 9.18], [4.42, 7.06, 1.92], [5.35, 9.8, 6.87], [9.43, 10.51, 1.99], [2.18, 8.35, 10.25], [9.62, 6.09, 10.26], [10.12, 5.76, 6.39], [9.03, 2.8, 0.81], [1.06, 2.26, 2.38]], "O": [[3.88, 10.74, 8.2], [4.1, 8.24, 3.66], [0.13, 1.59, 5.88], [7.59, 2.97, 10.03], [9.5, 8.8, 3.27], [0.24, 1.78, 0.49], [4.55, 2.48, 9.19], [9.21, 0.11, 9.33], [10.52, 0.86, 3.32], [8.85, 7.41, 6.05], [6.03, 6.19, 6.01], [10.22, 6.49, 1.6], [6.21, 3.37, 6.52], [6.27, 8.32, 8.21], [1.85, 10.06, 6.4], [5.89, 0.08, 10.25], [2.47, 0.85, 3.07], [2.36, 7.27, 1.29], [8.67, 2.13, 7.52], [6.38, 6.9, 2.89], [6.88, 9.15, 5.13], [8.74, 5.43, 7.97], [5.34, 8.11, 0.36], [8.6, 5.97, 3.74], [5.43, 10.55, 2.19], [4.72, 4.74, 0.69], [1.08, 1.22, 8.68], [3.97, 8.16, 6.27], [6.91, 3.56, 1.97], [0.63, 4.22, 7.45], [3.26, 7.1, 9.1], [2.28, 4.18, 9.82], [7.83, 1.66, 4.59], [6.57, 0.55, 7.3], [10.04, 9.92, 6.45], [4.27, 10.64, 5.11], [6.01, 5.52, 8.95], [3.52, 5.2, 6.97], [2.84, 2.15, 6.5], [4.87, 2.18, 3.3], [2.85, 10.28, 10.75], [8.06, 1.12, 1.53], [7.72, 6.04, 0.37], [8.85, 7.9, 9.44], [10.07, 4.03, 10.2], [2.03, 4.11, 1.78], [0.66, 9.24, 8.96], [0.78, 6.53, 9.95], [1.39, 9.13, 4.09], [10.03, 3.49, 2.53], [4.03, 5.43, 3.43], [10.26, 4.18, 5.05], [3.69, 1.8, 0.57], [7.94, 9.22, 0.97], [10.83, 9.52, 0.69], [0.81, 7.08, 6.91], [1.98, 3.3, 4.36], [0.94, 6.09, 3.76]], "Zn": [[1.61, 5.48, 0.51], [10.14, 0.79, 7.57], [6.51, 4.49, 10.65], [3.44, 1.62, 4.67], [8.05, 7.81, 7.68], [5.55, 9.62, 3.87], [8.97, 3.62, 8.62], [4.88, 3.88, 2.43], [6.58, 7.21, 9.99], [8.87, 9.21, 5.11], [4.5, 6.68, 4.91], [7.17, 5.1, 2.88], [0.52, 10.75, 4.82], [6.84, 1.78, 2.92], [6.97, 5.0, 7.26], [1.11, 0.25, 10.54], [7.24, 7.15, 4.86], [0.79, 2.93, 9.63], [9.63, 2.32, 4.41]]}}, "density": {"method": "The volume that VASP's r²SCAN+rVV10 gave after the learned potential's quench.", "known_error": "It was 4% from the measured density (root mean square) in 45 oxide glasses and dense films.", "g_per_cm3": 6.01}, "thermal_conductivity": {"method": "Calculated by the harmonic theory of Allen and Feldman, in r²SCAN+rVV10 without spin, by our plane-wave PAW DFT code. That relaxed the cell's atoms again at its volume, to 0.003 eV/Å, and found its force constants by perturbation theory, at 500 eV and Γ. They were interpolated to 4×4×4 wavevectors, with the long-ranged forces of the Born charges. A mode's diffusivity sums its couplings to the others by the heat flux, and we gave that sum's delta function a Gaussian's standard deviation of 0.94 meV, which is four spacings of the lower half of the modes. The modes have Bose–Einstein statistics, and the structure is frozen at every temperature. Anharmonicity, the long free paths of sound waves, any electrons' heat and a film's interfaces are left out.", "known_error": "It usually reads low, and it failed its check on films. For about 55 bulk oxide glasses at room temperature, it gave a median 0.8 of the measured value, and 0.65 to 1.1 for eight in ten. About a quarter of those were measured as diffusivities, which we multiplied by our own heat capacities. For 19 oxide and nitride films the median was 0.8 too, but that range was 0.5 to 1.6, and it predicted the changes between one laboratory's films no better than assuming none. In–Zn and In–Ga–Zn oxides read 0.45 to 0.75, and no oxide of Hf or Zr could be checked. Other temperatures are nearly unchecked, and the cold values can be much lower still, as Si₃N₄'s was at 100 K.", "at_300_k_w_per_m_k": 0.782, "along_x_y_and_z_at_300_k_w_per_m_k": [0.762, 0.805, 0.778], "by_temperature_w_per_m_k": {"100 K": 0.455, "150 K": 0.592, "200 K": 0.682, "250 K": 0.741, "300 K": 0.782, "400 K": 0.831, "500 K": 0.856, "600 K": 0.872}}, "dielectric_response": {"method": "Perturbation theory in r²SCAN+rVV10 by our DFT code, on a shifted 2×2×2 mesh, with the ions' part from the harmonic modes at Γ. One soft mode can dominate that part in a cell.", "known_error": "These weren't themselves checked against measurements. In 356 oxide cells both constants were a median 2% above those of a method in VASP, whose static constant erred by about 25% against measured oxides. That one was 1.6 to 1.8 times too high for five of nine films with much La or Zr, and only 0.4 to 0.6 of the four highest measured constants, those of Nb₂O₅, SrTa₂O₆, LaLuO₃ and a bismuth borate.", "electronic_dielectric_constant": 4.14, "static_dielectric_constant": 14.4, "mean_born_charges_e": {"Ga": 2.91, "In": 3.23, "O": -2.07, "Zn": 2.12}}, "notes_on_the_results": {"remarks": ["1 of the 6 melts showed Bragg peaks at first, and ended amorphous only when cooled again, faster."]}, "run_times": ["r²SCAN+rVV10 relaxation, perturbation theory with a field and Allen–Feldman sums in our DFT code (103 atoms): 667 s on 16 vCPUs (AMD EPYC)."]}